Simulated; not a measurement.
{"formula": "SrTe2F11", "space_group": "Ibam", "property": "Bader charges", "method": {"name": "r²SCAN, with Bader's analysis of the density", "program": "our DFT code", "known_error": "In our tests on over 100 crystals, our DFT code's and VASP's mean charges of an element differed by 0.01 e in the median, and by about 0.3 e at most, in perchlorates, where our DFT code's match a calculation with all the electrons."}, "notes": ["Sites are numbered by element in the order of the structure's list, and are given only where an element's atoms differ by 0.05 e or more.", "A Bader charge is not an oxidation state: in a salt it's usually smaller, and in an alloy it also counts how the atoms share the space.", "Our own script averages the atoms' charges, and gives any maximum of the density on a bond between two like atoms of a non-metal or metalloid to those atoms.", "The values leave out spin–orbit coupling.", "The remaining notes are on the crystal's structure and ground state.", "r²SCAN can choose the wrong magnetic order, or give one to a crystal that really has none."], "caution": "The crystal's structure or ground state is in some doubt; see the notes after the results.", "values": {"mean_charges_e": {"Sr": 1.78, "Te": 3.01, "F": -0.71}, "charges_of_unlike_sites_e": {"F1": -0.61, "F2": -0.69, "F3": -0.73, "F4": -0.73}, "mean_basin_volumes_Å3": {"Sr": 16.8, "Te": 12.4, "F": 16.0}}, "structure": {"cell": {"a": 8.895, "b": 10.086, "c": 10.804}, "sites": [["Sr", "4a", 0, 0, 0.25], ["Te", "8j", 0.1592, 0.3229, 0], ["F", "4d", 0.5, 0, 0], ["F", "8j", 0.1704, 0.7137, 0], ["F", "16k", 0.0944, 0.1955, 0.1319], ["F", "16k", 0.2239, 0.0789, 0.3749]], "relaxed_in": "r²SCAN", "starting_structure": "a calculated one from the Alexandria database"}, "ground_state": {"method": "r²SCAN", "program": "our DFT code", "energy_above_hull_meV_per_atom": 92, "magnetic_order": "antiferromagnetic"}, "notes_on_the_results": {"notes": ["The basins leave out 10% of the cell, where the density is under 0.001 electrons per bohr³.", "The remaining notes are on the crystal's structure and ground state.", "Where a spin is spread over several atoms, as here, the gap in r²SCAN was typically about half of HSE06's in our tests.", "By the formula's charges, its Te has a partly filled s shell, so in the real crystal those ions may split into two valences, and have no moments. In our tests the lowest forms of BaBiO₃, SrBiO₃ and BiO₂ had two Bi sites and no moments."]}, "run_times": {"this_property": ["Our DFT code, r²SCAN single point with Bader charges (56 atoms, 48 k-points, spin-polarised): 2.2 min on 16 vCPUs (AMD EPYC)."]}}